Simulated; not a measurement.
{"formula": "Ca3Au4Al4", "space_group": "Immm", "property": "electric field gradients and quadrupole couplings", "method": {"name": "r²SCAN", "program": "dft", "known_error": "These runs use's own PAW data, which differ from the ground state's."}, "notes": ["The gradients are for atoms at rest. Vzz is the tensor's principal value of largest size. A coupling is the size of eQVzz/h, for the isotope's tabulated quadrupole moment Q (Stone, IAEA, INDC(NDS)-0833, 2021). A site's number counts its element's sites in the structure's order.", "Spin–orbit coupling is left out, which can move the gradients at and beside Au. In our tests it moved some heavy elements' by next to nothing, and Bi's in Bi₂Se₃ by over half."], "caution": "Some of these results are doubtful; see the notes after them.", "values": {"sites": {"Ca1": {"Vzz_1e21_V_per_m2": null}, "Ca2": {"Vzz_1e21_V_per_m2": 1.72, "asymmetry": 0.86, "isotope": "43Ca", "quadrupole_coupling_size_MHz": 1.7, "highest_NQR_line_MHz": 0.335}, "Au1": {"Vzz_1e21_V_per_m2": -42.3, "asymmetry": 0.29, "Vzz_axis": "along c", "isotope": "197Au", "quadrupole_coupling_size_MHz": 560, "highest_NQR_line_MHz": 284}, "Au2": {"Vzz_1e21_V_per_m2": 19.7, "asymmetry": 0.69, "Vzz_axis": "along c", "isotope": "197Au", "quadrupole_coupling_size_MHz": 261, "highest_NQR_line_MHz": 140}, "Al": {"Vzz_1e21_V_per_m2": 1.05, "asymmetry": 0.8, "isotope": "27Al", "quadrupole_coupling_size_MHz": 3.74, "highest_NQR_line_MHz": 1.02}}}, "structure": {"cell": {"a": 4.288, "b": 7.291, "c": 14.435}, "sites": [["Ca", "2a", 0, 0, 0], ["Ca", "4j", 0.5, 0, 0.3788], ["Au", "4h", 0, 0.2069, 0.5], ["Au", "4i", 0, 0, 0.2188], ["Al", "8l", 0, 0.3058, 0.3231]], "relaxed_in": "r²SCAN", "starting_structure": "a calculated one from the Alexandria database"}, "ground_state": {"method": "r²SCAN", "program": "dft", "energy_above_hull_meV_per_atom": 0, "magnetic_order": "none"}, "notes_on_the_results": {"notes": ["In 10²¹ V/m², Vzz comes out as +0.27 (asymmetry 0.77) at Ca1. That isn't given as a value, since it changes much with the k-points.", "By Löwdin's projections in the DFT code, Au1's d orbitals hold 9.66 electrons, and dxy + dx²−y² − (dxz + dyz)/2 − dz² is +0.06, with z along the axis of Vzz; Au2's d orbitals hold 9.55 electrons, and dxy + dx²−y² − (dxz + dyz)/2 − dz² is −0.07, with z along the axis of Vzz. These counts move charge from anions to cations, so they compare only between sites with like neighbours, and to about 0.03 electron. A positive imbalance makes Vzz more positive, but uneven p orbitals, which aren't counted, often outweigh it.", "The gradient at Au1 and Au2 is less sure than the known error says. Those of linear gold(I) were 11 to 38% too small, and those of square-planar gold(III) up to 1.9 mm/s off, most of all where the measured one is near zero.", "At Ca2 and Al, a coarser mesh of k-points may change the gradient by up to a quarter, or by 0.04 × 10²¹ V/m² where it is small.", "Where the asymmetry is near 1, Vzz's sign and axis say little."]}, "run_times": {"this_property": ["r²SCAN single point with electric field gradients (11 atoms, 960 k-points): 31 s on 4 vCPUs (AMD EPYC).", "r²SCAN single point with electric field gradients on a coarser k-mesh as a check (11 atoms, 432 k-points): 60 s on 4 vCPUs (Intel Xeon).", "r²SCAN single point (11 atoms, 432 k-points): 10 s on 16 vCPUs (AMD EPYC).", "Together these used 8.7 vCPU-minutes."]}}